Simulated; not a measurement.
{"formula": "CsLiLa2O4", "space_group": "Cmcm", "property": "electric field gradients and quadrupole couplings", "method": {"name": "r²SCAN", "program": "dft", "known_error": "In our tests on 74 crystals, 83 quadrupole couplings of various elements lay typically 10% from the measured ones, and within 25% four times in five, though small ones can be far off."}, "notes": ["The gradients are for atoms at rest. Vzz is the tensor's principal value of largest size. A coupling is the size of eQVzz/h, for the isotope's tabulated quadrupole moment Q (Stone, IAEA, INDC(NDS)-0833, 2021). A site's number counts its element's sites in the structure's order.", "The remaining notes are on the crystal's structure and ground state.", "The gap in r²SCAN is typically 20 to 30% too narrow, by our tests."], "caution": "Some of these results are doubtful; see the notes after them.", "values": {"sites": {"Cs": {"Vzz_1e21_V_per_m2": 9.23, "asymmetry": 0.47, "isotope": "133Cs", "quadrupole_coupling_size_MHz": 0.765, "highest_NQR_line_MHz": 0.16}, "Li": {"Vzz_1e21_V_per_m2": 0.196, "asymmetry": 0.3, "isotope": "7Li", "quadrupole_coupling_size_MHz": 0.19, "highest_NQR_line_MHz": 0.096}, "La": {"Vzz_1e21_V_per_m2": 6.53, "asymmetry": 0.76, "Vzz_axis": "at 72° to its shortest bond (to O)", "isotope": "139La", "quadrupole_coupling_size_MHz": 32.5, "highest_NQR_line_MHz": 6.54}, "O1": {"Vzz_1e21_V_per_m2": -1.67, "asymmetry": 0.89, "isotope": "17O", "quadrupole_coupling_size_MHz": 1.04, "highest_NQR_line_MHz": 0.279}, "O2": {"Vzz_1e21_V_per_m2": -2.83, "asymmetry": 0.22, "isotope": "17O", "quadrupole_coupling_size_MHz": 1.75, "highest_NQR_line_MHz": 0.521}, "O3": {"Vzz_1e21_V_per_m2": 1.22, "asymmetry": 0.34, "isotope": "17O", "quadrupole_coupling_size_MHz": 0.753, "highest_NQR_line_MHz": 0.221}}}, "structure": {"cell": {"a": 3.731, "b": 12.598, "c": 12.106}, "sites": [["Cs", "4c", 0, 0.0993, 0.25], ["Li", "4c", 0, 0.8155, 0.25], ["La", "8f", 0, 0.3665, 0.057], ["O", "4a", 0, 0, 0], ["O", "4c", 0, 0.389, 0.25], ["O", "8f", 0, 0.2458, 0.6002]], "relaxed_in": "r²SCAN", "starting_structure": "a calculated one from the Alexandria database"}, "ground_state": {"method": "r²SCAN", "program": "dft", "energy_above_hull_meV_per_atom": 0, "magnetic_order": "none"}, "notes_on_the_results": {"notes": ["Where the asymmetry is near 1, Vzz's sign and axis say little."]}, "run_times": {"this_property": ["r²SCAN single point with electric field gradients (16 atoms, 180 k-points): 25 s on 4 vCPUs (Intel Xeon)."]}}